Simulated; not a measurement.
{"formula": "Sc4Pt7Si2", "space_group": "Pbam", "property": "plasma frequency and Fermi velocity", "method": {"name": "r²SCAN", "program": "The DFT code and BoltzTraP2 26.3.1", "known_error": "In our tests on 28 metals, its plasma frequencies missed the measured ones by 13% in the median and were mostly too high, most of all in the magnets Fe and FeSn, at 1.7 and 2.6 times the measured."}, "notes": ["BoltzTraP2 interpolated the bands from 242 irreducible k-points. The sums over the Fermi surface are at 300 K, without spin–orbit coupling. The plasma frequency is Drude's, unscreened. All electrons are taken to have one mean free path λ, which isn't calculated. Correlations that make electrons heavier are left out."], "values": {"plasma_frequency_eV": 3.03, "rms_fermi_velocity_1e5_m_per_s": 3.83, "resistivity_times_mean_free_path_1e-16_ohm_m2": 22.0, "lowest_plasma_frequency_eV": 1.42, "highest_plasma_frequency_eV": 4.61, "resistivity_times_mean_free_path_along_best_axis_1e-16_ohm_m2": 9.92, "resistivity_times_mean_free_path_along_worst_axis_1e-16_ohm_m2": 89.9}, "structure": {"cell": {"a": 6.504, "b": 16.264, "c": 3.988}, "sites": [["Sc", "4g", 0.0249, 0.291, 0], ["Sc", "4g", 0.2147, 0.5388, 0], ["Pt", "2b", 0, 0, 0.5], ["Pt", "4g", 0.0917, 0.8823, 0], ["Pt", "4h", 0.0953, 0.4209, 0.5], ["Pt", "4h", 0.2141, 0.1685, 0.5], ["Si", "4h", 0.1601, 0.8076, 0.5]], "relaxed_in": "r²SCAN", "starting_structure": "a calculated one from the Materials Project"}, "ground_state": {"method": "r²SCAN", "program": "dft", "energy_above_hull_meV_per_atom": 0, "magnetic_order": "none"}, "notes_on_the_results": {"notes": ["The plasma frequency is 4.61 eV along c, 2.09 along a and 1.42 along b, with a root mean square of 3.03. On their own k-mesh, these sums have 0.39 states per eV and atom at the Fermi level.", "The resistivity times λ is 9.92 × 10⁻¹⁶ Ω m² along c, 40.8 along a and 89.9 along b, with a harmonic mean of 22.0."]}, "run_times": {"this_property": ["r²SCAN single point with band energies, 5 runs (26 atoms, 100 k-points): from 25 s (bands at 42 k-points) to 77 s (bands at 320 k-points) on 16 vCPUs (AMD EPYC), summing to 4.5 min.", "BoltzTraP2, band interpolation and Boltzmann transport, 3 runs (26 atoms, 10 bands): from 2 s (42 irreducible k-points) to 3 s (242 irreducible k-points) on 4 vCPUs (Intel Xeon), summing to 7 s.", "Together these used 72 vCPU-minutes."]}}